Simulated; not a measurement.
{"formula": "BiCu2VO6", "space_group": "P-1", "property": "refractive index and optical absorption", "method": {"name": "r²SCAN by independent particles, moved to HSE06's gap, without excitons, local fields, phonons or spin–orbit coupling", "program": "dft", "known_error": "We have no test on magnets, and in our tests on 54 other crystals with direct gaps over 1.2 eV, it missed the refractive index measured below the gap by 3% on average."}, "notes": ["The onsets share the error of HSE06's gap. In our tests on nine magnetic oxides of copper, HSE06's gap was always wider than the measured one, by 1.4 eV on average.", "The remaining notes are on the crystal's structure and ground state.", "r²SCAN binds monovalent Cu in oxides too weakly against divalent Cu and the metal, by about 0.1 eV for each Cu atom in our test against measurement. So it makes Cu₂O unstable against CuO and Cu, though the real one is stable.", "r²SCAN can choose the wrong magnetic order, or give one to a crystal that really has none."], "caution": "Some of these results are doubtful; see the notes after them.", "values": {"refractive_index_at_long_wavelengths": 2.2, "electronic_permittivity": 4.84, "refractive_index_at_589_nm": 2.28, "refractive_index_at_589_nm_by_polarisation": {"at 39° from b": 2.17, "at 29° from c": 2.32, "along a": 2.36}, "birefringence_at_long_wavelengths": 0.154, "birefringence_at_589_nm": 0.194, "abbe_number": 18, "onset_of_direct_absorption_at_1_per_μm_eV": 3.5, "onset_above_band_gap_eV": 0.11, "onset_of_direct_absorption_at_10_per_μm_eV": 3.62, "direct_absorption_at_589_nm_per_μm": 0, "efficiency_of_an_ideal_solar_cell_0.5_μm_thick_by_direct_absorption_percent": 1.3}, "structure": {"cell": {"a": 7.783, "b": 9.009, "c": 12.821, "alpha": 90.64, "beta": 107.66, "gamma": 115.36}, "sites": [["Bi", "2i", 0.0816, 0.0347, 0.1549], ["Bi", "2i", 0.101, 0.7105, 0.4689], ["Bi", "2i", 0.1296, 0.4102, 0.8357], ["Cu", "2i", 0.2343, 0.4668, 0.3617], ["Cu", "2i", 0.238, 0.8208, 0.0251], ["Cu", "2i", 0.2427, 0.1764, 0.7009], ["Cu", "2i", 0.354, 0.8251, 0.2961], ["Cu", "2i", 0.387, 0.5214, 0.6319], ["Cu", "2i", 0.4092, 0.1896, 0.9793], ["V", "2i", 0.2836, 0.8509, 0.7693], ["V", "2i", 0.3132, 0.154, 0.4625], ["V", "2i", 0.3278, 0.4896, 0.1239], ["O", "2i", 0.0351, 0.791, 0.7334], ["O", "2i", 0.0852, 0.3506, 0.0713], ["O", "2i", 0.1351, 0.625, 0.3127], ["O", "2i", 0.158, 0.8159, 0.1563], ["O", "2i", 0.1664, 0.4902, 0.4934], ["O", "2i", 0.1754, 0.1482, 0.5431], ["O", "2i", 0.181, 0.9865, 0.3566], ["O", "2i", 0.1819, 0.0104, 0.0014], ["O", "2i", 0.1832, 0.3625, 0.683], ["O", "2i", 0.201, 0.1895, 0.8444], ["O", "2i", 0.3227, 0.7191, 0.6983], ["O", "2i", 0.3609, 0.6715, 0.0654], ["O", "2i", 0.3773, 0.853, 0.9132], ["O", "2i", 0.3869, 0.3432, 0.4122], ["O", "2i", 0.3957, 0.0513, 0.7319], ["O", "2i", 0.4068, 0.5349, 0.2696], ["O", "2i", 0.471, 0.4119, 0.0932], ["O", "2i", 0.4724, 0.8483, 0.4544]], "relaxed_in": "r²SCAN", "starting_structure": "a calculated one from the Materials Project"}, "ground_state": {"method": "r²SCAN", "program": "dft", "energy_above_hull_meV_per_atom": 33, "magnetic_order": "ferrimagnetic"}, "notes_on_the_results": {"notes": ["Every transition is moved up by 2.11 eV, which makes the least direct gap 3.46 eV, as in HSE06. The band gap in HSE06 is 3.38 eV, and without a phonon or the flip of a spin nothing is absorbed between the two.", "The transition across r²SCAN's least direct gap, at Γ, is forbidden or nearly so: its Kane energy 2|p|²/m is under 0.01 eV. The first transition at that point whose mean Kane energy is 1 eV or more lies 2.08 eV higher.", "Some polarisation reaches 1 per μm at 3.47 eV, and at 3.56 eV all of them do, a spread of 0.09 eV. The first polarisation lies at 8° from a and the last at 50° from c, 85° apart.", "Up to 10 eV, the mean ε₂, smoothed by 0.1 eV, has peaks of 3.0 at 3.8 eV and 6.6 at 7.3 eV.", "The shift exceeds the gap that it corrects, so the strength of the absorption near the edge is uncertain. Where that absorption is strong, the index is uncertain too, even at long wavelengths. In a magnet one shift for all transitions is crude, and those within an ion's own shell, which colour many such crystals, are missing. If p, d or f levels of Bi form a band edge, spin–orbit coupling mixes them, which can brighten a weak or forbidden transition, though not one that parity forbids, and can shrink the spread between polarisations.", "The remaining notes are on the crystal's structure and ground state.", "The crystal's relaxation moved far from the starting structure.", "The crystal's relaxation began in space group C2/m with 60 atoms in the primitive cell, and didn't keep that symmetry.", "Its opposed Cu moments are equal, as in an antiferromagnet, and it counts as ferrimagnetic only because no symmetry relates their sites.", "Without a U, the gap in r²SCAN of a compound with moments on an open d shell can be several times too narrow."]}, "run_times": {"this_property": ["HSE06 single point with band energies (60 atoms, 8 k-points, bands at 3 k-points, spin-polarised): 1.9 min on 32 vCPUs (AMD EPYC).", "r²SCAN single point with independent-particle optics (60 atoms, 60 k-points, 504 bands, k·p interpolation between the k-points, spin-polarised): 8.9 min on 16 vCPUs (AMD EPYC).", "r²SCAN single point with independent-particle optics (60 atoms, 60 k-points, 1 k-point for the optics, 105 empty bands, spin-polarised): 6.7 min on 16 vCPUs (AMD EPYC).", "Together these used 5.2 vCPU-hours."]}}